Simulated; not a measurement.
{"formula": "FeB", "space_group": "I4_1/amd", "property": "optical response and colour of a metal", "method": {"name": "r²SCAN", "program": "dft", "known_error": "In our tests on 21 metals, its reflectance near 633 nm missed the measured one by 4 percentage points in the median, but by 19 to 28 in copper, TiN and AuAl₂, and in an earlier test by 38 in VN."}, "notes": ["The spectrum is that of independent particles, without local fields or spin–orbit coupling. The free electrons' damping isn't calculated, but taken as 0.1 eV. The transitions between bands are smeared by 0.1 eV, and their lifetimes, which would smooth peaks and dips, are left out.", "A reflectance is a flat surface's at normal incidence, and the colour is that of its mirror reflection in daylight. They and ε are means over polarisations. The film is free-standing and has that mean ε, and the sunlight is AM1.5G. The sphere is far smaller than the wavelength, and a value for a range is a mean over photon energy.", "These are the figures of the magnetic order that is given, and can change much with that order. The plasma energy and colour can be far off if the moments are false.", "The lowest plasmon is taken as the first energy at which ε₁ rises through zero with an ε₂ under 2, or under 5 if that zero is sharp. The strongest peak of energy loss can lie far higher. Over 8 eV ε₁ often grazes zero, so the plasmon can be many eV wide, and another zero could have counted. Its energy hasn't been tested against measurement.", "The remaining notes are on the crystal's structure and ground state.", "r²SCAN puts the magnetic metals Cr, Fe and Co too low in energy beside many of their compounds, so one that has been made can seem unstable, most of all where that element is among its competing phases.", "r²SCAN can give a metal moments that are too large, or that the real one lacks, and can choose the wrong order."], "structure": {"origin_choice": 2, "cell": {"a": 2.919, "c": 15.321}, "sites": [["Fe", "8e", 0, 0.25, 0.0736], ["B", "8e", 0, 0.25, 0.2173]], "relaxed_in": "r²SCAN", "starting_structure": "a calculated one from the Open Quantum Materials Database"}, "values": {"unscreened_plasma_energy_of_free_electrons_eV": 4.39, "least_unscreened_plasma_energy_over_polarisations_eV": 3.15, "polarisation_of_plasmon_and_onset": "across c", "lowest_plasmon_eV": 10.78, "interband_onset_eV": null, "reflectance_percent": {"450 nm": 47, "550 nm": 48, "633 nm": 48, "650 nm": 48}, "permittivity_at_633_nm": {"ε1": 1.9, "ε2": 16}, "interband_ε2": {"0.5 eV": 89, "0.75 eV": 44, "1 eV": 25, "1.25 eV": 22, "1.5 eV": 23, "2 eV": 16, "3 eV": 13, "5 eV": 8.9}, "colour_CIELAB": {"L*": 75, "a*": -1, "b*": 1, "C*": 1}, "sunlight_absorbed_by_an_opaque_piece_percent": 43, "daylight_through_a_10_nm_film_percent": 27, "width_of_hyperbolic_range_eV": 0.0, "absorption_of_a_small_sphere_in_water_um2_per_um3": {"400 to 700 nm": 16, "700 to 1350 nm": 6.4}, "mean_interband_ε2_from_800_to_2500_nm": 36}, "ground_state": {"method": "r²SCAN", "program": "dft", "energy_above_hull_meV_per_atom": 8, "magnetic_order": "ferromagnetic"}, "notes_on_the_results": {"notes": ["The free electrons' plasma energy is 4.39 eV (4.9 across c and 3.2 along c). The plasmon is given for light polarised across c, where the crystal conducts best. That polarisation's ε₁ first rises through zero at 1.84 eV, but with an ε₂ of 13 that is too damped to count as a plasmon. The lowest zero that is sharp, or has little loss, is the plasmon at 10.78 eV.", "Up to 8 eV, the mean ε₂ of the transitions between bands has a local peak of 8.6 at 7.2 eV. For light polarised across c, the ε₂ of the transitions between bands is already over 1 at 0.3 eV, the lowest energy that is looked at, so no onset is given. A clear window, in which it stays under 1 just above the plasmon, is looked for only where the plasmon lies under 5 eV.", "At 633 nm, depending on the polarisation, it reflects 46% across c and 51% along c, a contrast of 5 points.", "The absorption of a small sphere of it in water has no strong, clear peak between 0.5 and 5 eV, but rises to 51 μm² per μm³ by 5 eV. The sphere's plasmon needs ε₁ near −3.5 and a small ε₂.", "From 5.29 eV to 6.54 eV, ε₁ is negative for one polarisation and positive for another, and that is the widest of several such stretches. But to count as hyperbolic it has to be larger in size than ε₂ in both, and no such range is 0.05 eV wide. Within that stretch it comes nearest at 5.92 eV, where ε is 1.6 + 7.7i across c and −0.97 + 7.7i along c.", "The remaining notes are on the crystal's structure and ground state.", "The crystal lies 8 meV per atom above another structure of this formula, one from the Materials Project in space group Cmcm."]}, "run_times": {"this_property": ["r²SCAN single point with independent-particle optics (8 atoms, 1,600 k-points, 45 empty bands, spin-polarised): 11 min on 4 vCPUs (AMD EPYC)."]}}